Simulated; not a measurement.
{"material": "amorphous Ti₂₉Ba₂₇Zr₂₄Hf₂₀ oxide", "family": "amorphous high-κ oxides", "design": {"base": "Hf", "second": "Ti", "second_percent": 29, "third": "Zr", "third_percent": 24, "fourth": "Ba", "fourth_percent": 27, "nitrogen": 0}, "nominal_atomic_percent": {"Ba": 9.89, "Hf": 7.33, "O": 63.37, "Ti": 10.62, "Zr": 8.79}, "method": "One cell of this glass, which learned potentials quenched from the melt and DFT then relaxed. One cell's values scatter about the glass's. Springs kept the hot anions from pairing. So fast a quench leaves more disorder than a real glass has, and the composition may really crystallise or unmix. VASP then calculated the cells in r²SCAN+rVV10 at one k-point, without spin. A cell counts as relaxed if no force is over 0.15 eV/Å. A learned potential proposes how the ions follow a strain or a field, and directions in which it slides are pinned. That can leave one cell's modulus a fifth too high. The moduli are Voigt's averages, an upper bound. Neighbours are counted within 1.32 times the cation's usual distance to its three nearest anions, and their means are over the cations. The mean bond length averages each kind of bond's median. The formation energy is from the elements' crystals and molecules, whose runs had their own cutoff and k-meshes, with no correction. The electrons' responses are plain r²SCAN's. The spectrum is of independent electrons on a finer mesh, with the empty bands raised by HSE06's shift. Tauc's line is fitted where α is 30,000 to 200,000 per cm, and no gap is given where it ends well below the cells' lowest transitions. The index is at 633 nm, from ε∞ in a finite field, with that spectrum's dispersion.", "check_against_measurements": {"summary": "Against measurements on dense films and bulk glasses of oxides and oxynitrides, this method's mean error, and its root-mean-square error in a change, were: density 1% low and 5% (45 cases); Young's modulus 18% low and 21% (29 cases); index 1% high and 3% (34 cases); dielectric constant κ 3% low and 37% (76 cases); Tauc gap 13% low and 23% (31 cases, and 1 with no value). Over amorphous materials of all sorts, they were 1% high and 2% for 50 bond lengths, and 1% high and 13% for 53 coordination numbers. No formation energy or thermal conductivity was compared.", "properties": {"density": {"bar": "met", "least_change_taken_as_resolved": "12%"}, "Young's modulus": {"bar": "missed, with an error in a change of 21% (23% among films), against a bar of 11% and 64% for predicting no change", "least_change_taken_as_resolved": "26%"}, "refractive index": {"bar": "missed, with an error in a change of 4.1% among films, against a bar of 3.5% and 19% for predicting no change", "least_change_taken_as_resolved": "7%"}, "dielectric constant κ": {"bar": "missed, with an error in a change of 37% (45% among films), against a bar of 15% and 90% for predicting no change", "least_change_taken_as_resolved": "57%"}, "Tauc gap": {"bar": "missed, with an error in a change of 23%, against a bar of 9% and 39% for predicting no change", "least_change_taken_as_resolved": "26%"}, "mean bond length": {"bar": "missed, with an error in a change of 2.7% among films, against a bar of 2% and 22% for predicting no change", "least_change_taken_as_resolved": "4%"}, "mean coordination number": {"bar": "missed, with an error in a change of 13% (15% among films), against a bar of 10% and 69% for predicting no change", "least_change_taken_as_resolved": "17%"}}}, "atoms_in_the_cell": {"Ba": 10, "Hf": 7, "O": 64, "Ti": 11, "Zr": 9}, "density_g_per_cm3": 5.527, "youngs_modulus_gpa": 78.038, "mean_coordination": 6.135, "mean_bond_length_angstrom": 2.266, "formation_energy_ev_per_atom": -3.52, "static_dielectric_constant": 17.167, "refractive_index": 2.019, "tauc_gap_ev": 4.384, "bulk_modulus_gpa": 83.142, "shear_modulus_gpa": 29.042, "electronic_dielectric_constant": 3.937, "hse06_gap_between_levels_at_gamma_ev": 4.694, "failures": [], "structure_from_the_learned_potential": {"cubic_cell_side_angstrom": 11.472, "positions_angstrom": {"Ba": [[1.492, 2.503, 0.283], [7.185, 6.26, 2.219], [9.613, 4.068, 11.034], [3.623, 1.16, 4.55], [9.886, 9.684, 7.361], [9.824, 8.3, 11.362], [5.778, 2.43, 1.443], [1.905, 7.47, 6.485], [0.221, 3.375, 7.353], [5.286, 10.299, 7.406]], "Hf": [[1.716, 9.738, 9.88], [9.712, 3.407, 3.372], [6.854, 7.169, 8.624], [9.861, 9.74, 3.342], [3.608, 6.05, 1.486], [3.98, 1.617, 9.336], [7.596, 4.116, 6.288]], "O": [[0.786, 0.887, 6.301], [9.019, 0.276, 8.901], [11.235, 3.75, 2.019], [2.175, 4.669, 1.242], [10.438, 5.085, 8.806], [3.114, 2.468, 7.657], [2.871, 8.216, 4.293], [5.983, 7.897, 6.841], [6.821, 6.569, 10.61], [9.671, 1.2, 3.308], [10.821, 6.052, 0.672], [7.724, 5.551, 7.753], [3.101, 10.63, 6.116], [10.88, 0.71, 0.923], [4.508, 8.025, 1.671], [6.099, 0.533, 5.566], [11.37, 9.415, 1.851], [8.856, 7.649, 8.696], [5.678, 10.556, 0.572], [3.866, 1.268, 11.326], [8.46, 7.772, 5.65], [9.219, 5.304, 3.414], [0.994, 9.794, 7.819], [11.086, 2.785, 4.807], [8.539, 2.897, 1.746], [1.643, 10.979, 0.072], [3.269, 5.008, 5.81], [2.49, 9.731, 2.296], [11.101, 10.323, 10.045], [7.114, 8.521, 1.023], [1.812, 7.057, 1.671], [0.341, 6.325, 3.597], [3.135, 8.357, 8.664], [10.868, 7.058, 6.66], [6.23, 8.945, 9.417], [5.999, 8.53, 3.855], [9.202, 7.926, 3.017], [5.784, 0.993, 8.912], [4.786, 3.283, 3.747], [8.119, 2.751, 7.663], [11.169, 8.686, 4.564], [4.032, 6.659, 10.945], [9.478, 5.049, 6.02], [8.662, 1.291, 11.139], [8.04, 2.901, 4.684], [2.339, 5.583, 8.454], [5.182, 5.792, 8.603], [1.215, 7.832, 10.294], [5.548, 3.931, 6.448], [11.196, 1.945, 9.776], [9.533, 0.344, 5.752], [2.767, 11.456, 8.891], [4.161, 3.588, 9.742], [5.243, 4.858, 0.929], [6.995, 3.401, 10.376], [6.576, 5.721, 4.906], [8.057, 10.277, 4.102], [2.243, 0.837, 2.15], [3.598, 9.541, 10.945], [4.362, 5.957, 3.333], [0.183, 11.183, 3.661], [7.195, 0.714, 2.564], [4.763, 10.665, 2.914], [8.852, 10.519, 1.596]], "Ti": [[0.512, 5.483, 1.862], [2.692, 6.961, 9.644], [10.99, 0.967, 4.879], [1.896, 11.219, 7.216], [10.292, 0.5, 10.281], [4.155, 8.902, 3.223], [6.751, 7.533, 5.282], [0.801, 11.173, 1.786], [8.958, 1.002, 1.572], [9.612, 6.148, 7.691], [4.756, 4.764, 4.687]], "Zr": [[7.619, 1.723, 9.234], [3.916, 4.397, 7.646], [10.037, 6.741, 4.647], [5.496, 8.602, 11.219], [1.188, 8.299, 3.082], [7.744, 0.819, 4.667], [6.855, 10.083, 2.312], [5.623, 4.906, 10.424], [3.633, 10.963, 0.93]]}}, "structure_relaxed_by_dft": {"cubic_cell_side_angstrom": 11.448, "positions_angstrom": {"Ba": [[1.489, 2.499, 0.288], [7.185, 6.222, 2.198], [9.585, 4.072, 11.018], [3.612, 1.174, 4.539], [9.885, 9.667, 7.338], [9.789, 8.298, 11.336], [5.764, 2.415, 1.432], [1.905, 7.449, 6.477], [0.241, 3.377, 7.335], [5.261, 10.267, 7.392]], "Hf": [[1.723, 9.712, 9.854], [9.686, 3.398, 3.357], [6.837, 7.145, 8.598], [9.839, 9.733, 3.332], [3.601, 6.05, 1.486], [3.973, 1.603, 9.311], [7.59, 4.11, 6.275]], "O": [[0.793, 0.892, 6.272], [8.997, 0.255, 8.885], [11.217, 3.739, 2.01], [2.177, 4.661, 1.247], [10.431, 5.076, 8.799], [3.099, 2.449, 7.633], [2.855, 8.215, 4.292], [5.949, 7.863, 6.818], [6.814, 6.552, 10.586], [9.655, 1.195, 3.299], [10.789, 6.051, 0.694], [7.717, 5.524, 7.754], [3.096, 10.611, 6.097], [10.848, 0.69, 0.916], [4.491, 8.024, 1.663], [6.078, 0.537, 5.558], [11.335, 9.386, 1.849], [8.839, 7.641, 8.671], [5.682, 10.538, 0.551], [3.851, 1.26, 11.295], [8.435, 7.763, 5.659], [9.201, 5.292, 3.41], [1.001, 9.766, 7.794], [11.054, 2.793, 4.8], [8.519, 2.898, 1.735], [1.637, 10.953, 0.066], [3.255, 5.003, 5.796], [2.467, 9.722, 2.295], [11.086, 10.297, 10.006], [7.102, 8.491, 1.028], [1.811, 7.053, 1.672], [0.353, 6.311, 3.61], [3.134, 8.334, 8.647], [10.859, 7.04, 6.654], [6.221, 8.925, 9.389], [5.983, 8.514, 3.833], [9.172, 7.912, 3.024], [5.772, 0.978, 8.881], [4.78, 3.297, 3.73], [8.109, 2.74, 7.641], [11.131, 8.676, 4.568], [4.025, 6.639, 10.928], [9.461, 5.051, 6.012], [8.643, 1.287, 11.114], [8.024, 2.903, 4.666], [2.321, 5.565, 8.433], [5.165, 5.786, 8.584], [1.206, 7.807, 10.27], [5.539, 3.932, 6.437], [11.174, 1.943, 9.747], [9.512, 0.35, 5.743], [2.773, 11.418, 8.869], [4.138, 3.578, 9.72], [5.227, 4.845, 0.943], [6.979, 3.395, 10.359], [6.578, 5.707, 4.892], [8.03, 10.253, 4.1], [2.251, 0.84, 2.149], [3.586, 9.507, 10.924], [4.357, 5.983, 3.339], [0.176, 11.151, 3.652], [7.186, 0.714, 2.558], [4.751, 10.654, 2.901], [8.826, 10.485, 1.595]], "Ti": [[0.514, 5.47, 1.871], [2.679, 6.934, 9.626], [10.967, 0.975, 4.865], [1.891, 11.201, 7.198], [10.278, 0.491, 10.258], [4.144, 8.887, 3.219], [6.733, 7.521, 5.261], [0.826, 11.136, 1.787], [8.94, 0.996, 1.557], [9.601, 6.139, 7.688], [4.746, 4.772, 4.676]], "Zr": [[7.601, 1.712, 9.216], [3.909, 4.381, 7.631], [10.011, 6.734, 4.646], [5.488, 8.578, 11.191], [1.175, 8.285, 3.088], [7.733, 0.82, 4.654], [6.832, 10.053, 2.31], [5.602, 4.897, 10.412], [3.635, 10.935, 0.925]]}}, "run_times": ["melt and quench on the learned potential PET-MAD-S 1.6 (with VASP's single points, to correct its pressure), 6 runs (98 to 101 atoms): 5,873 to 9,004 s each on 4 vCPUs (AMD EPYC).", "r²SCAN+rVV10 relaxation in VASP, 6 runs (98 to 101 atoms): 376 to 1,804 s each on 16 vCPUs (AMD EPYC, Intel Xeon).", "r²SCAN response to a field in VASP, 4 runs (101 atoms): 1,442 to 2,218 s each on 16 vCPUs (AMD EPYC, Intel Xeon).", "r²SCAN+rVV10 force constants in VASP, 4 runs (101 atoms): 359 to 1,220 s each on 16 vCPUs (AMD EPYC, Intel Xeon).", "r²SCAN+rVV10 elastic constants in VASP, 6 runs (98 to 101 atoms): 1,084 to 2,614 s each on 16 vCPUs (AMD EPYC).", "HSE06 levels in VASP, 4 runs (101 atoms): 262 to 633 s each on 16 vCPUs (AMD EPYC, Intel Xeon).", "r²SCAN optical spectrum in VASP, 4 runs (101 atoms): 644 to 1,747 s each on 16 vCPUs (AMD EPYC, Intel Xeon)."]}